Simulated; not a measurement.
{"formula": "Ba2PdRhO6", "space_group": "C2/m", "property": "relaxed structure and formation energy", "method": {"name": "r²SCAN", "program": "dft", "known_error": "On oxides and halides in our tests, it missed measured formation enthalpies by 0.07 eV per atom and volumes by 1% on average. Its competing phases and elements may have used any of our builds. Put on one zero, their energies agreed within 0.13 meV per atom in nine of ten, but about one magnetic run in fifty ended in another state."}, "notes": ["A learned potential took the relaxation's first steps, and DFT finished it. No distortion of lower symmetry was looked for, except any that an order of spins or orbitals brings, so the crystal may be unstable against one.", "The hull is built from a list of measured and predicted phases of these elements, in the same method. Most of those were relaxed by a learned potential and then loosely by DFT, which in a few left the potential's cell as it was.", "In our tests the cohesive energies of 22 transition metals missed by 0.4 eV per atom on average, and a compound carries its elements' errors in proportion.", "The states at the Fermi level are averaged over about 0.1 eV.", "A label such as Ba1 counts that element's sites, in the structure's order.", "The formation energy is relative to bcc Ba, fcc Pd (ferromagnetic in r²SCAN, unlike the real metal; the moments lower that metal by about 10 meV per Pd atom), fcc Rh and O₂ molecules.", "Our list of phases has no other structure of this formula, so none was compared.", "Without a U, r²SCAN can turn an insulating oxide or halide with moments into a metal.", "The calculation leaves out spin–orbit coupling, which is strong on Rh, and can change or remove the moments, and with them the order and any gap.", "r²SCAN can give a metal moments that are too large, or that the real one lacks, and can choose the wrong order."], "caution": "Some of these results are doubtful; see the notes after them.", "structure": {"cell": {"a": 9.922, "b": 5.69, "c": 10.233, "beta": 106.9}, "sites": [["Ba", "4i", 0.1252, 0, 0.3888], ["Ba", "4i", 0.2951, 0, 0.86], ["Pd", "4i", 0.3971, 0, 0.2245], ["Rh", "2a", 0, 0, 0], ["Rh", "2d", 0, 0.5, 0.5], ["O", "4i", 0.1783, 0, 0.1528], ["O", "4i", 0.4039, 0, 0.6491], ["O", "8j", 0.0829, 0.2465, 0.9114], ["O", "8j", 0.1234, 0.2702, 0.6321]], "relaxed_in": "r²SCAN", "before_relaxation": {"source": "a calculated one from the Alexandria database", "space_group": "R-3m", "cell": {"a": 5.852, "c": 29.599}, "sites": [["Ba", "6c", 0, 0, 0.1229], ["Ba", "6c", 0, 0, 0.2865], ["Pd", "6c", 0, 0, 0.4079], ["Rh", "3a", 0, 0, 0], ["Rh", "3b", 0, 0, 0.5], ["O", "18h", 0.1513, 0.8487, 0.4549], ["O", "18h", 0.155, 0.845, 0.0423]]}}, "values": {"formation_energy_eV_per_atom": -1.713, "energy_above_hull_meV_per_atom": 51, "cohesive_energy_eV_per_atom": 4.78, "band_gap_eV": 0.0, "states_at_fermi_level_per_eV_per_atom": 0.42, "unenhanced_sommerfeld_coefficient_mJ_per_K2_per_mol_of_atoms": 0.99, "density_g_per_cm3": 6.97, "volume_Å3_per_atom": 13.82, "magnetic_order": "ferromagnetic", "kind_of_order_is_decided_in_this_method": true, "net_moment_μB_per_formula_unit": 1.0, "dimensions_of_bonding": 3, "is_polar": false, "nearest_neighbours_Å": {"Rh–O": 1.97, "Pd–O": 2.02, "Ba–O": 2.62}, "neighbours": {"Ba1": "10 O at 2.62 to 3.23 Å [2 more O at 3.46 Å]", "Ba2": "11 O at 2.68 to 3.10 Å [1 more O at 3.51 Å]", "Pd": "6 O (3 at 2.02, 2 at 2.05 and 1 at 2.08 Å) [PdO₆ octahedron, angles 80 to 99°]", "Rh1": "6 O (4 at 1.97 and 2 at 1.99 Å) [RhO₆ octahedron]", "Rh2": "6 O at 2.02 Å [RhO₆ octahedron, angles 80 to 100°]", "O1": "1 Rh at 1.99 Å, 1 Pd at 2.08 Å (Rh–O–Pd 151°) and 3 Ba (1 at 2.62 and 2 at 2.86 Å)", "O2": "1 Rh at 2.02 Å, 1 Pd at 2.02 Å (Rh–O–Pd 84°) and 4 Ba (1 at 2.68, 2 at 2.87 and 1 at 3.23 Å)", "O3": "1 Rh at 1.97 Å, 1 Pd at 2.05 Å (Rh–O–Pd 161°) and 3 Ba (2 at 2.71 and 1 at 3.10 Å)", "O4": "1 Rh at 2.02 Å, 1 Pd at 2.02 Å (Rh–O–Pd 84°) and 4 Ba at 2.86 to 2.93 Å"}, "shortest_distances_of_other_pairs_Å": {"Pd–Rh": 2.7, "Ba–Pd": 3.39, "Ba–Rh": 3.43, "Ba–Ba": 3.83}, "lowest_mixture_of_other_formulas": [{"formula": "BaPdO3", "space_group": "P6_3cm", "share_of_atoms": 0.5, "formation_energy_eV_per_atom": -1.664, "structure_is_by_analogy": true}, {"formula": "BaRhO3", "space_group": "Pnma", "share_of_atoms": 0.5, "formation_energy_eV_per_atom": -1.864, "structure_is_from": "our own calculations"}], "energy_above_that_mixture_meV_per_atom": 51}, "notes_on_the_results": {"notes": ["The crystal's relaxation began in space group R-3m with 20 atoms in the primitive cell, and didn't keep that symmetry.", "Through its 10 O, Ba1 shares faces with 6 Ba, 1 Pd and 3 Rh, edges with 1 Ba and 2 Pd, and corners with 6 Ba, 3 Pd and 1 Rh. Through its 11 O, Ba2 shares faces with 4 Ba, 3 Pd and 2 Rh, edges with 3 Ba, 1 Pd and 1 Rh, and corners with 6 Ba and 3 Rh. Through its 6 O, Pd shares faces with 4 Ba and 1 Rh, edges with 3 Ba, and corners with 3 Ba and 3 Rh. Through its 6 O, Rh1 shares faces with 4 Ba, edges with 2 Ba, and corners with 2 Ba and 6 Pd. Through its 6 O, Rh2 shares faces with 6 Ba and 2 Pd, and corners with 6 Ba.", "Relaxing the crystal in its magnetic order failed or led to another order, so its structure is not its own minimum."]}, "run_times": {"relaxation_and_ground_state": ["The learned potential PET-MAD, first guess at the structure, which DFT may not use (20 atoms): 11 s on 4 vCPUs (AMD EPYC).", "r²SCAN single point, 15 runs (20 atoms): from 13 s (64 k-points, light settings) to 35 s (98 k-points, spin-polarised, light settings) on 4 vCPUs (Intel Xeon), summing to 6.4 min.", "r²SCAN single point, 20 runs (spin-polarised): from 7 s (20 atoms, 128 k-points, light settings) to 3.2 min (40 atoms, 196 k-points) on 16 vCPUs, summing to 15 min.", "r²SCAN relaxation, 9 runs (spin-polarised): from 28 s (20 atoms, 196 k-points, 6 steps) to 3.4 min (40 atoms, 80 k-points, 13 steps) on 16 vCPUs, summing to 14 min.", "r²SCAN single point with band energies, 3 runs (20 atoms, 324 k-points, spin-polarised): from 39 s (bands at 229 k-points) to 66 s (bands at 78 k-points) on 16 vCPUs, summing to 2.8 min.", "Together these used 9.0 vCPU-hours."]}}